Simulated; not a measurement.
{"formula": "WMoS4", "space_group": "Amm2", "property": "point defect", "of": {"defect": "W on Mo's site"}, "method": {"name": "DD-RSH-CAM supercell at one k-point, with the atoms held where r²SCAN+rVV10 left them after a search in PBEsol, and corrected for its size", "program": "VASP 6.6.1, with our DFT code for the band gap and the permittivities, and pydefect 0.10.1 for the correction", "known_error": "This sort of defect wasn't checked systematically, but donors' levels deeper than 0.1 eV were 0.4 eV from measured ones on average, and anion vacancies' 0.2 eV."}, "notes": ["Charges from +2 to −2 were calculated, in a supercell of 54 atoms whose images lie 9.5 Å apart. There, at one mean-value k-point, away from Γ, VASP relaxed twelve defect structures with PBEsol, and then, with r²SCAN+rVV10, the best at each charge that the defect held. A relaxation stops, often at its first step in the second functional, once it is predicted to gain under 4 meV more in the first or 8 meV in the second, and that gain is counted. One that runs out of steps may have up to 50 meV left. The size correction (after Kumagai and Oba) uses a static permittivity of 5.3 to 14.0 by axis.", "Where W has a partly filled d or f shell, its levels are less sure, since its structures and spins are r²SCAN's, and a hybrid too can misplace such a shell.", "An electron that might trap itself beside it wasn't sought. Only the nearest neighbours are listed, so longer bonds may be left out.", "The remaining notes are on the crystal's structure and ground state.", "The gap in r²SCAN+rVV10 is typically 20 to 30% too narrow, by our tests."], "caution": "The crystal's structure or ground state is in some doubt; see the notes after the results.", "values": {"host_band_gap_eV": 1.58, "stable_charges": [0], "transition_levels": []}, "structure": {"cell": {"a": 3.179, "b": 12.642, "c": 5.488}, "sites": [["W", "2a", 0, 0, 0], ["Mo", "2b", 0.5, 0, 0.4978], ["S", "4d", 0, 0.1233, 0.3319], ["S", "4e", 0.5, 0.1231, 0.8329]], "relaxed_in": "r²SCAN+rVV10", "starting_structure": "a calculated one from the Open Quantum Materials Database"}, "ground_state": {"method": "r²SCAN+rVV10", "program": "our DFT code", "energy_above_hull_meV_per_atom": 3, "magnetic_order": "none"}, "notes_on_the_results": {"notes": ["VASP then ran DD-RSH-CAM on one of the defect's structures and on the perfect cell, with the atoms held. Those are the states that were stable in r²SCAN or might become so, and the hybrid hasn't tested any other charge. The valence-band top is the perfect cell's highest level, moved by r²SCAN's step from its k-point to the true top, and the gap of 1.6 eV is DD-RSH-CAM's by our DFT code. These values leave out spin–orbit coupling, which narrows the ground state's gap by 0.04 eV. DD-RSH-CAM's share of exact exchange falls from 100% at short range to 9% at long range, which is the inverse of the crystal's electronic permittivity, and is half way between at 0.3 Å. Where a band edge is made of d levels whose shell isn't full, DD-RSH-CAM's gap can be far too wide: by 1 to 3 eV in the monoxides from MnO to NiO (Liu et al., 2020, J. Phys.: Condens. Matter 32, 015502). In our tests it is 0.7 eV too wide in TiO₂, whose shell is empty, and in LiCoO₂, whose cobalt has no moment, it is 6.5 eV where HSE06 gives 4.2.", "The defect is neutral at every Fermi level, with no level found in the gap. No positive state was found to be stable in the gap. No negative state was found to be stable in the gap.", "Counting from the valence-band top, the study from r²SCAN+rVV10's energies, in HSE06's gap of 1.5 eV, has no level in the gap.", "At a charge of 0, it has 6 S at 2.41 Å, where Mo had 6 S at 2.41 Å.", "The remaining notes are on the crystal's structure and ground state.", "The crystal's relaxation moved far from the starting structure."]}, "run_times": {"this_property": ["Our DFT code, r²SCAN DFPT permittivity and Born charges with their ground state (6 atoms, 168 k-points, further k-points of its own for the field's response): 8 s on 16 vCPUs (AMD EPYC).", "Our DFT code, RPA@r²SCAN dielectric matrix at one q-point with its ground state (6 atoms, 9 k-points, 990 empty bands, 150 eV screening cutoff): 16 s on 16 vCPUs (AMD EPYC).", "Our DFT code, DD-RSH-CAM single point (6 atoms, 150 k-points): 42 s on 16 vCPUs (AMD EPYC).", "Our DFT code, DD-RSH-CAM's screened stand-in single point with band energies (6 atoms, 150 k-points, bands at 4 k-points): 67 s on 16 vCPUs (AMD EPYC).", "Our DFT code, r²SCAN single point, 2 runs (6 atoms): 4 s (105 k-points) and 7 s (324 k-points) on 4 vCPUs (AMD EPYC).", "Our DFT code, r²SCAN single point with band energies, 4 runs (6 atoms): from 5 s (105 k-points, bands at 39 k-points) to 9 s (243 k-points, bands at 4 k-points) on 4 vCPUs (AMD EPYC), summing to 31 s.", "Our DFT code, HSE06 single point with band energies (6 atoms, 150 k-points, bands at 4 k-points): 50 s on 16 vCPUs (AMD EPYC).", "Our DFT code, r²SCAN DFPT Γ-point phonons, permittivity and Born charges with their ground state (6 atoms, 168 k-points, further k-points of its own for the field's response): 18 s on 16 vCPUs (AMD EPYC).", "pydefect, finite-size charge corrections, 11 runs: 2 to 4 s each on 4 vCPUs (AMD EPYC), summing to 30 s.", "Its runs, timed or not, include those on the perfect crystal, and the semilocal search for the defect's structures."]}}